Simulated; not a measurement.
{"material": "Au₂Bi on 6H-SiC(0001)", "family": "contacts to silicon carbide", "design": {"semiconductor": "6H-SiC", "face": "(0001)", "contact": "Au2Bi"}, "name": "Au₂Bi on 6H-SiC(0001)", "semiconductor": "6H-SiC", "semiconductor_face": "(0001)", "contact": "Au2Bi", "contact_structure": "relaxed from COD 9013900", "contact_space_group": "Fd-3m", "spin": "none, so any magnetic order is left out", "terminating_element": null, "segregated_element": null, "method": "Periodic cells of alternating semiconductor and contact, each with two interfaces and its own orientation of the contact, which takes the strain. The learned potential PET-MAD chose each cell's endings and arrangement. Our DFT code then relaxed all but the semiconductor's middle in r²SCAN (PAW, 480 eV). A barrier joins r²SCAN's Fermi level to the bulk's HSE06 band edges through the electrostatic potential in that middle, with spin–orbit coupling in the valence edge. It is the named face's, and the interface energy is the mean of that face's and the opposite one's. The interface energy is against the bulk semiconductor and the strained contact, whose strain energy is the learned potential's, at the chemical potentials given, which are in the middle of any range that is left free, and against the pure element for any added atoms. That with no reservoir has each cell at the potentials that favour it least, of those that the two crystals allow. A relaxation has settled once its forces are under 0.12 eV/Å and the next step promises under 0.03 eV, or once they are under 0.35 eV/Å and two steps have gained under 0.03 eV.", "check_against_measurements": {"summary": "This method failed its comparison with measurements on such contacts. Against 8 published barriers of cleanly laid or reacted contacts on bare 6H-SiC, it was 0.39 eV off (root mean square), and 0.18 eV too high on average. Seven more, on oxygen-covered 3C-SiC, were 0.71 eV too low. Over all 15, the difference between two contacts was 0.51 eV off, which is worse than the 0.41 eV of predicting none, and had the right sign in only 12 of 23 pairs that differ by 0.2 eV or more. Most compounds, and interface energies, are unchecked. The calculated gaps are 0.11 to 0.14 eV under the measured ones in Hara's thesis (Kyoto University). So these values are this method's, and aren't known to be a real contact's.", "properties": {}}, "notes": ["with one cell, the barrier is that of the arrangement found, and another search could give a different one", "on this polar face the barrier is rough, as the potential's slope in the semiconductor's middle is followed in a straight line to the face", "every interface is clean and at 0 K; the search lets the outer 3 to 4 Å of each crystal mix, which for a reactive metal can take up most or all of the contact, as that may be only 11 Å thick", "the search is short and can miss the lowest arrangement, and the barriers have no image lowering or band bending", "the k-mesh is shifted to leave out the zone's centre, so states at a band's very edge aren't sampled; a negative barrier means that the Fermi level lies in the band, and its size is rough", "VASP supplied the band edges' small steps from the k-mesh to the true extrema, and the spin–orbit shift", "the search could add or remove outer atoms, so the element that meets the contact needn't be the one that usually ends this face"], "electron_barrier_eV": 1.16, "hole_barrier_eV": 1.75, "hse06_band_gap_eV": 2.91, "interface_energy_J_per_m2": 1.12, "interface_energy_with_no_reservoir_J_per_m2": 1.12, "values_are": "means over the cells", "cells_without_a_result": 0, "barrier_standard_error_eV": 0.27, "barrier_standard_error_is": "from the 0.27 eV by which such a contact's cells usually scatter", "chemical_potentials_against_the_elements_eV": {"Si": -0.36, "C": -0.36, "Au": 0.02, "Bi": 0.02}, "cells": [{"contact_face": "(111)", "contact_strains_percent": [-6.1, -6.1], "area_angstrom2": 24.6, "formula": "C27Au14Bi7Si27", "electron_barrier_eV": 1.16, "hole_barrier_eV": 1.75, "interface_energy_J_per_m2": 1.12, "rough_electron_barrier_at_the_opposite_face_eV": 2.37, "k_mesh": [6, 6, 1], "largest_force_eV_per_angstrom": 0.089, "relaxation_settled": true, "thickest_mixed_layer_angstrom": 0.0, "contact_atoms": 21, "contact_atoms_over_3.6_angstrom_from_the_semiconductors": 15, "structure_from_the_learned_potential": {"lattice_angstrom": [[0.0, 5.329, 0.0], [-4.615, -2.664, 0.0], [-0.146, -2.387, 42.266]], "species": ["Au", "Au", "Au", "Bi", "Bi", "Au", "Au", "C", "C", "C", "Si", "Si", "Si", "C", "C", "C", "Si", "Si", "Si", "C", "C", "C", "Si", "Si", "Si", "C", "C", "C", "Si", "Si", "Si", "C", "C", "C", "Si", "Si", "Si", "C", "C", "C", "Si", "Si", "Si", "C", "C", "C", "Si", "Si", "Si", "C", "C", "C", "Si", "Si", "Si", "C", "C", "C", "Si", "Si", "Si", "Au", "Au", "Bi", "Au", "Au", "Bi", "Au", "Bi", "Au", "Au", "Au", "Bi", "Au", "Bi"], "cartesian_positions_angstrom": [[-3.114, 2.12, -17.277], [-0.932, 0.631, -16.672], [-0.102, 3.722, -15.234], [-3.023, -1.166, -15.205], [-1.52, 0.962, -12.636], [-0.024, 3.58, -12.532], [-3.096, -1.751, -12.505], [-4.615, 0.886, -10.364], [-1.538, 0.888, -10.347], [-3.078, 3.546, -10.35], [-1.539, 4.426, -9.79], [-3.089, 1.779, -9.784], [-4.604, -0.883, -9.783], [-1.539, -0.888, -7.87], [-0.002, 1.777, -7.866], [-3.078, 1.774, -7.867], [-1.54, 2.665, -7.249], [-0.002, -0.0, -7.249], [-3.077, -0.001, -7.248], [-3.078, -0.0, -5.341], [-0.002, 0.0, -5.342], [-1.54, 2.665, -5.342], [-0.002, 1.776, -4.727], [-1.539, 4.441, -4.727], [-3.078, 1.777, -4.727], [0.0, 1.776, -2.831], [-1.538, 4.441, -2.831], [-3.077, 1.776, -2.831], [-1.538, 0.888, -2.204], [-3.077, -1.776, -2.204], [0.0, 3.553, -2.204], [-1.538, 0.888, -0.317], [-3.077, -1.776, -0.317], [0.0, 3.553, -0.317], [-3.077, 0.0, 0.314], [0.0, 0.0, 0.314], [-1.538, 2.664, 0.314], [-3.077, 0.0, 2.206], [0.0, 0.0, 2.206], [-1.538, 2.664, 2.206], [-1.538, 0.888, 2.831], [-3.077, -1.776, 2.831], [0.0, 3.553, 2.831], [-1.538, 0.889, 4.722], [-3.076, -1.775, 4.722], [-0.0, 3.554, 4.722], [-0.0, 1.777, 5.345], [-1.539, 4.442, 5.348], [-3.077, 1.777, 5.346], [-4.615, -0.888, 7.237], [-3.076, 1.776, 7.238], [-1.538, 4.442, 7.243], [-3.081, 0.001, 7.865], [-1.538, 2.662, 7.864], [-4.611, 2.667, 7.865], [-1.54, 2.664, 9.764], [-3.085, 0.005, 9.766], [-4.61, 2.671, 9.768], [-1.539, 4.446, 10.356], [-3.071, 1.777, 10.424], [-0.007, 1.78, 10.428], [-3.13, 1.772, 12.825], [-0.01, 1.776, 12.833], [-1.593, -0.889, 13.076], [-4.188, 2.472, 15.289], [-3.796, -0.192, 15.429], [-1.693, 3.336, 16.736], [-0.202, 0.395, 17.928], [-3.166, 0.565, 18.387], [-1.097, 2.448, 19.69], [-1.454, -0.229, 20.814], [-3.559, -1.945, 20.452], [-3.878, 0.85, 22.107], [-2.276, 3.185, 22.988], [-0.817, 0.754, 23.863]]}, "structure_relaxed_in_r2scan": {"lattice_angstrom": [[0.0, 5.329, 0.0], [-4.615, -2.664, 0.0], [-0.128, -2.348, 42.302]], "species": ["Au", "Au", "Au", "Bi", "Bi", "Au", "Au", "C", "C", "C", "Si", "Si", "Si", "C", "C", "C", "Si", "Si", "Si", "C", "C", "C", "Si", "Si", "Si", "C", "C", "C", "Si", "Si", "Si", "C", "C", "C", "Si", "Si", "Si", "C", "C", "C", "Si", "Si", "Si", "C", "C", "C", "Si", "Si", "Si", "C", "C", "C", "Si", "Si", "Si", "C", "C", "C", "Si", "Si", "Si", "Au", "Au", "Bi", "Au", "Au", "Bi", "Au", "Bi", "Au", "Au", "Au", "Bi", "Au", "Bi"], "cartesian_positions_angstrom": [[-3.192, 2.16, -17.307], [-1.0, 0.681, -16.658], [-0.142, 3.774, -15.211], [-3.074, -1.111, -15.218], [-1.498, 0.965, -12.602], [-0.013, 3.569, -12.522], [-3.081, -1.741, -12.511], [-4.603, 0.876, -10.348], [-1.528, 0.88, -10.336], [-3.066, 3.54, -10.34], [-1.528, 4.424, -9.776], [-3.073, 1.771, -9.771], [-4.597, -0.895, -9.767], [-1.532, -0.892, -7.869], [0.005, 1.771, -7.866], [-3.072, 1.77, -7.866], [-1.534, 2.66, -7.243], [0.005, -0.006, -7.242], [-3.072, -0.005, -7.242], [-3.074, -0.004, -5.344], [0.003, -0.003, -5.343], [-1.536, 2.663, -5.344], [0.002, 1.774, -4.724], [-1.536, 4.439, -4.723], [-3.074, 1.773, -4.723], [0.0, 1.776, -2.831], [-1.538, 4.441, -2.831], [-3.077, 1.776, -2.831], [-1.538, 0.888, -2.204], [-3.077, -1.776, -2.204], [0.0, 3.553, -2.204], [-1.538, 0.888, -0.317], [-3.077, -1.776, -0.317], [0.0, 3.553, -0.317], [-3.077, 0.0, 0.314], [0.0, 0.0, 0.314], [-1.538, 2.664, 0.314], [-3.077, 0.0, 2.206], [0.0, 0.0, 2.206], [-1.538, 2.664, 2.206], [-1.538, 0.888, 2.831], [-3.077, -1.776, 2.831], [0.0, 3.553, 2.831], [-1.539, 0.889, 4.725], [-3.078, -1.775, 4.725], [-0.002, 3.554, 4.725], [-0.001, 1.778, 5.344], [-1.54, 4.442, 5.344], [-3.078, 1.777, 5.344], [-4.615, -0.887, 7.241], [-3.077, 1.777, 7.241], [-1.54, 4.442, 7.241], [-3.078, 0.002, 7.866], [-1.538, 2.664, 7.863], [-4.614, 2.666, 7.863], [-1.536, 2.663, 9.771], [-3.079, 0.004, 9.776], [-4.61, 2.669, 9.768], [-1.534, 4.442, 10.346], [-3.07, 1.782, 10.407], [-0.003, 1.777, 10.415], [-3.138, 1.798, 12.801], [-0.013, 1.781, 12.812], [-1.591, -0.84, 13.083], [-4.174, 2.354, 15.299], [-3.846, -0.306, 15.441], [-1.736, 3.293, 16.794], [-0.176, 0.392, 17.941], [-3.157, 0.598, 18.364], [-1.044, 2.448, 19.722], [-1.453, -0.188, 20.791], [-3.509, -1.957, 20.456], [-3.936, 0.904, 22.137], [-2.286, 3.225, 23.024], [-0.839, 0.75, 23.863]]}}], "run_times": ["structure search with the learned potential PET-MAD (75 atoms): 423 s on 16 vCPUs (AMD EPYC).", "r²SCAN relaxation in our DFT code (75 atoms): 79 s on 16 vCPUs (AMD EPYC).", "r²SCAN single point in our DFT code (75 atoms): 131 s on 16 vCPUs (AMD EPYC)."]}